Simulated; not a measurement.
{"formula": "Sc5Al4", "space_group": "P6_3/mcm", "property": "electric field gradients and quadrupole couplings", "method": {"name": "r²SCAN", "program": "dft", "known_error": "In our tests on 74 crystals, none a known magnet or with a U, 83 quadrupole couplings lay typically 10% from the measured ones, but small ones can be far off, and in four salts with nearly degenerate d orbitals Fe's Mössbauer splittings were mostly 1.6 to 3 times too large."}, "notes": ["The gradients are for atoms at rest. Vzz is the tensor's principal value of largest size. A coupling is the size of eQVzz/h, for the isotope's tabulated quadrupole moment Q (Stone, IAEA, INDC(NDS)-0833, 2021). A site's number counts its element's sites in the structure's order.", "The gradients are those of the magnetic state, whose order, uneven filling of the orbitals or slight distortion can give a site a gradient or an asymmetry that the structure's symmetry forbids. Where it makes a site's atoms differ, the largest is given. An NQR line leaves out the hyperfine field of that order, which would split it."], "caution": "Some of these results are doubtful; see the notes after them.", "structure": {"cell": {"a": 8.426, "c": 5.979}, "sites": [["Sc", "4d", "1/3", "2/3", 0], ["Sc", "6g", 0.2921, 0, 0.25], ["Al", "2b", 0, 0, 0], ["Al", "6g", 0.6336, 0, 0.25]], "relaxed_in": "r²SCAN", "starting_structure": "a calculated one from the Alexandria database"}, "values": {"sites": {"Sc1": {"Vzz_1e21_V_per_m2": -0.14, "asymmetry": 0.0, "isotope": "45Sc", "quadrupole_coupling_size_MHz": 0.72, "highest_NQR_line_MHz": 0.154}, "Sc2": {"Vzz_1e21_V_per_m2": -1.7, "asymmetry": 0.48, "isotope": "45Sc", "quadrupole_coupling_size_MHz": 9.02, "highest_NQR_line_MHz": 1.89}, "Al1": {"Vzz_1e21_V_per_m2": -0.25, "asymmetry": 0.0, "Vzz_axis": "along c (towards a neighbouring Al)", "isotope": "27Al", "quadrupole_coupling_size_MHz": 0.894, "highest_NQR_line_MHz": 0.268}, "Al2": {"Vzz_1e21_V_per_m2": -2.21, "asymmetry": 0.23, "Vzz_axis": "at right angles to c", "isotope": "27Al", "quadrupole_coupling_size_MHz": 7.84, "highest_NQR_line_MHz": 2.33}}}, "ground_state": {"method": "r²SCAN", "program": "dft", "energy_above_hull_meV_per_atom": 50, "magnetic_order": "ferromagnetic", "kind_of_order_is_decided_in_this_method": false}, "notes_on_the_results": {"notes": ["By Löwdin's projections, Al1's p orbital along the axis of Vzz holds 0.74 electrons, and the two across it 0.77 each on average; Al2's p orbital along the axis of Vzz holds 1.03 electrons, and the two across it 0.83 each on average. These counts move charge from anions to cations, so they compare only between sites with like neighbours, and to about 0.03 electron. In our tests such counts followed large changes of a gradient, but not always those of about 10%.", "At Sc1 and Sc2, a coarser mesh of k-points may change the gradient by up to a quarter, or by 0.04 × 10²¹ V/m² where it is small.", "The remaining notes are on the crystal's structure and ground state.", "The magnetic order is undecided, since the lowest states are too close to rank with confidence. DFT often gives a metal weak moments that the real one lacks, so this one's may not be real."]}, "run_times": {"this_property": ["r²SCAN single point with electric field gradients, 2 runs (18 atoms, spin-polarised): 29 s (324 k-points) and 44 s (704 k-points) on 16 vCPUs (AMD EPYC).", "r²SCAN single point (18 atoms, 324 k-points, spin-polarised): 53 s on 16 vCPUs (AMD EPYC).", "Together these used 34 vCPU-minutes."]}}